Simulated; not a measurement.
{"material": "amorphous Mg₀.₉Y₀.₁O₁.₀₅ on 4H-SiC", "family": "amorphous insulators on GaN and silicon carbide", "design": {"channel": "4H-SiC", "host": "Mg", "guest": "Y", "share": 0.1, "nitrogen": 0}, "what": "one cell of amorphous Mg₀.₉Y₀.₁O₁.₀₅", "formula": "Mg56Y6O65", "method": "Quenched from the melt with the learned potential PET-MAD, which also gave the vibrations, and relaxed with its cell in r²SCAN (our DFT code). The gap with vibrations is from one snapshot, so its difference from the gap at rest is noisy. A gap is at Γ. It passes over one filled level for every 20 anions, and up to as many empty ones that are spread over fewer than ten atoms. The optical permittivity is from r²SCAN in VASP.", "check_against_measurements": {"summary": "Barriers for holes were compared with 18 photoemission values from three groups, mostly of simple oxides on GaN. A change of insulator within one group's values was 0.63 eV off, against 1.03 eV for predicting no change, but among the metal oxides alone it was hardly better than predicting no change. Barriers for electrons failed the same check (1.6 eV off, no better than no change), and oxynitrides, the interface's own dipole and the other properties are unchecked.", "properties": {"barrier for holes": {"bar": "missed, with an error in a change of 0.63 eV, where 0.5 was allowed and predicting no change gives 1.03", "least_change_taken_as_resolved": "0.65 eV"}}, "failed": {"barrier for electrons": "an error in a change of 1.63 eV, against a bar of 0.50 and 1.60 for predicting no change"}}, "known_limit": "Against 12 measured cases on GaN and SiC, ten of this method's conduction edges were within about 0.8 eV, as often high as low. MgO's was about 3 eV too low, and that of an oxide of Al and Ti 1.5 eV too high. So a change in the barrier for electrons between insulators was no better than predicting none.", "caveats": ["By our own rule, a cell is partly crystallised if its cations' strongest Bragg peak is over half a perfect crystal's. Glassy ones have 0.15 to 0.4 of it, and some lie between.", "The hybrid's gaps of these glasses can miss those of real films by about 2 eV either way. Silica's is 9.9 eV against a measured 8.9 (Afanas'ev and Stesmans, 2000), and MgO's barriers on GaN are 2.3 eV for holes and 0.1 for electrons, against a measured 1.2 and 2.8 (Supardan and colleagues, 2019)."], "quench_ps": 13.8, "partly_crystallised": false, "density_g_cm3": 3.243, "optical_permittivity_zz": 3.03, "gap_ev": {"r2scan": 3.564, "hse06": 4.509, "dielectric_dependent_pbe0": 5.993, "dielectric_dependent_pbe0_with_vibrations": 5.843}, "cations": {"Mg": {"anions_around": 4.536, "median_bond_angstrom": 2.022}, "Y": {"anions_around": 6.0, "median_bond_angstrom": 2.28}}, "largest_force_left_ev_angstrom": 0.018, "structure_from_learned_potential": {"lattice_angstrom": [[11.492, 0.0, 0.0], [0.0, 11.492, 0.0], [0.0, 0.0, 11.492]], "sites_fractional": [["Mg", 0.8397, 0.7271, 0.6068], ["O", 0.2055, 0.805, 0.802], ["Mg", 0.3832, 0.9112, 0.1349], ["O", 0.2249, 0.5284, 0.9063], ["Mg", 0.242, 0.4614, 0.6002], ["Mg", 0.4873, 0.3079, 0.0431], ["Mg", 0.7179, 0.6628, 0.2554], ["Mg", 0.0124, 0.5241, 0.6899], ["Mg", 0.3703, 0.2815, 0.4053], ["O", 0.0222, 0.2185, 0.4065], ["O", 0.9452, 0.5975, 0.5485], ["O", 0.9136, 0.8364, 0.7234], ["Mg", 0.2999, 0.2275, 0.6738], ["Mg", 0.1172, 0.6553, 0.4916], ["O", 0.3607, 0.7871, 0.2738], ["Mg", 0.1408, 0.0426, 0.8237], ["O", 0.8647, 0.2727, 0.2041], ["Mg", 0.808, 0.4146, 0.2998], ["O", 0.9863, 0.4539, 0.3542], ["Mg", 0.2683, 0.6438, 0.7865], ["O", 0.4734, 0.4625, 0.9634], ["O", 0.6047, 0.3944, 0.7149], ["O", 0.2482, 0.2546, 0.518], ["Mg", 0.02, 0.8969, 0.387], ["O", 0.9077, 0.1075, 0.714], ["O", 0.073, 0.8174, 0.5503], ["Mg", 0.8529, 0.6464, 0.9245], ["O", 0.0319, 0.4241, 0.0692], ["O", 0.9895, 0.6202, 0.8249], ["O", 0.8705, 0.6031, 0.2146], ["O", 0.5292, 0.8932, 0.0393], ["Mg", 0.0335, 0.2581, 0.2417], ["Mg", 0.4808, 0.4838, 0.7843], ["O", 0.2805, 0.9908, 0.9141], ["Y", 0.852, 0.3645, 0.0272], ["O", 0.8949, 0.9973, 0.4707], ["Mg", 0.0687, 0.7471, 0.7137], ["Mg", 0.2216, 0.8372, 0.9695], ["O", 0.3681, 0.0594, 0.2197], ["O", 0.4359, 0.6453, 0.7843], ["O", 0.7811, 0.7303, 0.4321], ["O", 0.7636, 0.5107, 0.9348], ["Mg", 0.7537, 0.0631, 0.6718], ["O", 0.13, 0.0465, 0.6485], ["Mg", 0.0253, 0.5324, 0.2034], ["Mg", 0.2079, 0.9166, 0.5572], ["O", 0.8874, 0.4011, 0.6955], ["Y", 0.6121, 0.317, 0.5332], ["Mg", 0.21, 0.0192, 0.2531], ["O", 0.0512, 0.7268, 0.3234], ["Mg", 0.9175, 0.4113, 0.5212], ["O", 0.3469, 0.3923, 0.7173], ["Mg", 0.2599, 0.4827, 0.2632], ["O", 0.0826, 0.3897, 0.5971], ["Mg", 0.8066, 0.9983, 0.1919], ["Mg", 0.5501, 0.4239, 0.2707], ["Mg", 0.3303, 0.5556, 0.0355], ["Y", 0.723, 0.9137, 0.416], ["O", 0.5365, 0.9472, 0.4012], ["O", 0.0106, 0.9895, 0.9297], ["O", 0.7667, 0.7928, 0.9237], ["O", 0.2336, 0.3193, 0.2877], ["O", 0.4177, 0.5324, 0.2273], ["Mg", 0.3536, 0.1405, 0.8979], ["Mg", 0.9329, 0.8431, 0.896], ["O", 0.184, 0.5857, 0.1531], ["O", 0.7038, 0.0185, 0.8294], ["Mg", 0.6748, 0.8103, 0.0661], ["Mg", 0.9726, 0.9669, 0.6251], ["O", 0.1687, 0.6088, 0.6539], ["O", 0.6812, 0.6911, 0.6608], ["O", 0.4909, 0.1765, 0.4601], ["Mg", 0.6909, 0.8509, 0.7686], ["Mg", 0.1351, 0.1291, 0.4917], ["Y", 0.0115, 0.2611, 0.7323], ["Mg", 0.4551, 0.6893, 0.1748], ["Mg", 0.4244, 0.8276, 0.4256], ["Mg", 0.3108, 0.2151, 0.1724], ["O", 0.2392, 0.5291, 0.4329], ["O", 0.1291, 0.1493, 0.1437], ["O", 0.6106, 0.6609, 0.1185], ["O", 0.4954, 0.2572, 0.2141], ["Mg", 0.654, 0.6292, 0.497], ["O", 0.7501, 0.2748, 0.8853], ["O", 0.3548, 0.7283, 0.0298], ["Mg", 0.9306, 0.7734, 0.1801], ["Mg", 0.6063, 0.231, 0.802], ["O", 0.6332, 0.1698, 0.6466], ["Mg", 0.6958, 0.2136, 0.1817], ["Mg", 0.0799, 0.5787, 0.9754], ["O", 0.4935, 0.6848, 0.4909], ["O", 0.7583, 0.8345, 0.2117], ["Y", 0.847, 0.1067, 0.9095], ["Mg", 0.1984, 0.7453, 0.221], ["O", 0.6714, 0.3864, 0.1377], ["O", 0.6816, 0.9305, 0.5998], ["O", 0.5139, 0.1785, 0.9363], ["O", 0.7181, 0.0912, 0.3104], ["O", 0.3051, 0.2829, 0.0159], ["O", 0.1921, 0.2246, 0.8217], ["O", 0.9668, 0.9456, 0.2169], ["O", 0.1966, 0.8947, 0.131], ["O", 0.9777, 0.2498, 0.9228], ["Mg", 0.5147, 0.0941, 0.3114], ["Mg", 0.5975, 0.032, 0.9643], ["Mg", 0.0638, 0.998, 0.0888], ["O", 0.678, 0.5238, 0.3569], ["Mg", 0.4749, 0.7683, 0.9139], ["O", 0.9911, 0.7301, 0.0238], ["Y", 0.5098, 0.0319, 0.5854], ["O", 0.4752, 0.412, 0.4337], ["O", 0.7872, 0.3178, 0.4513], ["O", 0.3686, 0.8809, 0.5847], ["O", 0.1682, 0.987, 0.4071], ["O", 0.5133, 0.8653, 0.7806], ["Mg", 0.4095, 0.564, 0.4143], ["Mg", 0.6244, 0.5167, 0.0318], ["O", 0.7345, 0.084, 0.0666], ["Mg", 0.914, 0.6281, 0.3839], ["Mg", 0.2816, 0.3758, 0.8713], ["Mg", 0.1291, 0.3575, 0.4299], ["Mg", 0.123, 0.268, 0.0086], ["Mg", 0.7529, 0.4212, 0.7888], ["Mg", 0.3529, 0.9262, 0.7626], ["Mg", 0.8579, 0.1637, 0.4011], ["Mg", 0.5073, 0.7383, 0.659], ["O", 0.3902, 0.0972, 0.726]]}, "structure_after_r2scan": {"lattice_angstrom": [[11.424, 0.397, -0.038], [0.397, 11.533, -0.032], [-0.038, -0.032, 11.419]], "sites_fractional": [["Mg", 0.8292, 0.755, 0.5988], ["O", 0.1602, 0.8041, 0.832], ["Mg", 0.3641, 0.9446, 0.0761], ["O", 0.2154, 0.5415, 0.9101], ["Mg", 0.2376, 0.4757, 0.6116], ["Mg", 0.4803, 0.3045, 0.0415], ["Mg", 0.7154, 0.6529, 0.2671], ["Mg", 0.9922, 0.5189, 0.6812], ["Mg", 0.3693, 0.2812, 0.3999], ["O", 0.0182, 0.2163, 0.4245], ["O", 0.9556, 0.6326, 0.5601], ["O", 0.9015, 0.8512, 0.7272], ["Mg", 0.3102, 0.2471, 0.6757], ["Mg", 0.1182, 0.6683, 0.4991], ["O", 0.3586, 0.7234, 0.3247], ["Mg", 0.14, 0.9762, 0.8364], ["O", 0.8722, 0.2642, 0.1962], ["Mg", 0.8077, 0.4085, 0.2916], ["O", 0.9856, 0.4418, 0.3589], ["Mg", 0.2638, 0.6593, 0.7984], ["O", 0.472, 0.444, 0.9347], ["O", 0.6208, 0.4622, 0.6487], ["O", 0.2589, 0.2428, 0.5166], ["Mg", 0.0255, 0.9022, 0.3933], ["O", 0.9076, 0.1118, 0.7102], ["O", 0.0816, 0.832, 0.5607], ["Mg", 0.7867, 0.647, 0.8371], ["O", 0.0222, 0.4332, 0.0549], ["O", 0.9613, 0.6244, 0.8187], ["O", 0.8764, 0.6022, 0.2245], ["O", 0.5271, 0.8895, 0.0435], ["Mg", 0.0352, 0.2561, 0.2539], ["Mg", 0.4915, 0.4965, 0.7646], ["O", 0.2945, 0.9943, 0.9148], ["Y", 0.8426, 0.371, 0.0133], ["O", 0.8887, 0.9927, 0.476], ["Mg", 0.0486, 0.741, 0.7092], ["Mg", 0.1818, 0.7883, 0.0057], ["O", 0.3718, 0.0641, 0.2045], ["O", 0.4341, 0.6583, 0.7922], ["O", 0.7636, 0.7187, 0.4371], ["O", 0.7373, 0.5083, 0.9077], ["Mg", 0.7576, 0.0726, 0.6532], ["O", 0.137, 0.0479, 0.666], ["Mg", 0.0333, 0.522, 0.2032], ["Mg", 0.2176, 0.9173, 0.5703], ["O", 0.8868, 0.3866, 0.6803], ["Y", 0.6104, 0.3302, 0.5071], ["Mg", 0.2272, 0.0144, 0.2616], ["O", 0.0486, 0.7312, 0.3388], ["Mg", 0.9243, 0.3549, 0.5084], ["O", 0.3618, 0.4047, 0.7075], ["Mg", 0.2912, 0.4792, 0.2754], ["O", 0.0921, 0.3908, 0.6035], ["Mg", 0.8056, 0.9881, 0.1804], ["Mg", 0.553, 0.425, 0.2579], ["Mg", 0.3147, 0.5539, 0.0471], ["Y", 0.7204, 0.9087, 0.4029], ["O", 0.5313, 0.9442, 0.3913], ["O", 0.0043, 0.9764, 0.9452], ["O", 0.7667, 0.7953, 0.9275], ["O", 0.2312, 0.3233, 0.2897], ["O", 0.427, 0.5117, 0.1731], ["Mg", 0.3404, 0.1556, 0.8992], ["Mg", 0.9377, 0.8174, 0.908], ["O", 0.1895, 0.5794, 0.1755], ["O", 0.6948, 0.0368, 0.8174], ["Mg", 0.6752, 0.7967, 0.0707], ["Mg", 0.9776, 0.9697, 0.6295], ["O", 0.1733, 0.6225, 0.6623], ["O", 0.7002, 0.7001, 0.6909], ["O", 0.5018, 0.1822, 0.4393], ["Mg", 0.7011, 0.8707, 0.7725], ["Mg", 0.1458, 0.1288, 0.5005], ["Y", 0.0288, 0.2481, 0.7341], ["Mg", 0.4478, 0.6831, 0.1781], ["Mg", 0.4374, 0.8216, 0.441], ["Mg", 0.2932, 0.2153, 0.1681], ["O", 0.2339, 0.5302, 0.4437], ["O", 0.1323, 0.149, 0.1502], ["O", 0.6085, 0.6567, 0.1243], ["O", 0.5229, 0.2536, 0.2042], ["Mg", 0.6594, 0.601, 0.5304], ["O", 0.7331, 0.2722, 0.8774], ["O", 0.3487, 0.7243, 0.035], ["Mg", 0.9358, 0.7657, 0.1906], ["Mg", 0.5949, 0.1892, 0.8066], ["O", 0.6326, 0.1928, 0.6376], ["Mg", 0.7002, 0.213, 0.173], ["Mg", 0.053, 0.5767, 0.9609], ["O", 0.5032, 0.6819, 0.5225], ["O", 0.7616, 0.8293, 0.2133], ["Y", 0.8491, 0.1051, 0.9011], ["Mg", 0.1992, 0.7351, 0.2476], ["O", 0.6852, 0.3964, 0.135], ["O", 0.6809, 0.936, 0.593], ["O", 0.5032, 0.1639, 0.9478], ["O", 0.7175, 0.0816, 0.2997], ["O", 0.2999, 0.295, 0.0217], ["O", 0.2071, 0.2582, 0.8202], ["O", 0.9653, 0.9467, 0.2278], ["O", 0.2039, 0.8906, 0.1464], ["O", 0.977, 0.2454, 0.9177], ["Mg", 0.5239, 0.0935, 0.2898], ["Mg", 0.6009, 0.02, 0.9676], ["Mg", 0.061, 0.0017, 0.1033], ["O", 0.6736, 0.5108, 0.365], ["Mg", 0.4709, 0.7692, 0.9237], ["O", 0.0245, 0.7329, 0.0418], ["Y", 0.5135, 0.0498, 0.568], ["O", 0.4515, 0.4239, 0.4027], ["O", 0.7836, 0.2993, 0.4332], ["O", 0.3836, 0.8977, 0.5987], ["O", 0.1788, 0.985, 0.4148], ["O", 0.5286, 0.8689, 0.8017], ["Mg", 0.4001, 0.5858, 0.441], ["Mg", 0.6064, 0.5136, 0.0248], ["O", 0.7374, 0.0788, 0.057], ["Mg", 0.9163, 0.62, 0.3947], ["Mg", 0.3044, 0.3963, 0.872], ["Mg", 0.1399, 0.3703, 0.4357], ["Mg", 0.1209, 0.287, 0.9979], ["Mg", 0.7405, 0.3991, 0.7637], ["Mg", 0.388, 0.9598, 0.7678], ["Mg", 0.858, 0.146, 0.3863], ["Mg", 0.5188, 0.7489, 0.6785], ["O", 0.4152, 0.1203, 0.7291]]}, "run_times": ["r²SCAN and HSE06 on the channel's crystal in our DFT code (8 atoms): 8 s on 16 vCPUs (Intel Xeon).", "melt, quench and vibrations of the glass with PET-MAD, 6 runs (127 atoms): 1,212 to 2,663 s each on 4 vCPUs (AMD EPYC, Intel Xeon).", "r²SCAN relaxation of the glass in our DFT code, 6 runs (127 atoms): 217 to 821 s each on 16 vCPUs (Intel Xeon).", "levels of the glass in our DFT code, once with HSE06 and twice with dielectric-dependent PBE0, 6 runs (127 atoms): 315 to 1,377 s each on 16 vCPUs (AMD EPYC, Intel Xeon).", "melt and quench of the insulator on the channel with PET-MAD, 10 runs (299 atoms): 959 to 2,283 s each on 16 vCPUs (AMD EPYC, Intel Xeon).", "r²SCAN relaxation of the stack in our DFT code, 10 runs (395 atoms): 210 to 557 s each on 16 vCPUs (AMD EPYC, Intel Xeon)."]}